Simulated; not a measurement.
{"material": "amorphous SiO₂/largely crystalline HfO₂ with an oxide layer of 50% Gd and 50% Ta", "family": "dipole layers between amorphous silica and largely crystalline hafnia", "design": {"dopant": "Gd", "codopant": "Ta", "share": 50}, "added_cations_1e14_per_cm2": {"Gd": 3.63, "Ta": 3.63}, "method": "Learned potentials made this structure. NEP89 quenched the two films, and PET-MAD relaxed them, and then, with every mass set to 25 u, melted the middle of the stack at 5000 K, held it at 3200 K for 4.5 ps, cooled it to 1400 K in 9 ps and then to 100 K, and relaxed it. r²SCAN in VASP at 420 eV (PAW, Γ point, dipole correction) then relaxed it for up to 12 steps, towards 0.12 eV/Å. Atoms tagged 0 stayed where the potentials put them, and those tagged 2 moved as one body. A threshold shift is the vacuum step of a blank, which is the same stack with a layer of HfO₂, less this stack's. The learned potential is poor for open 4f shells, so it melted Y in place of Gd, and only the DFT relaxation tells the two apart. There Gd is trivalent, with its 4f electrons held in the core, so their levels are left out of the gap. Our DFT code has no PAW file of Eu, Gd or Yb with 4f in the core, so VASP calculated these cells. The undoped ones are our DFT code's.", "check_against_measurements": "This method missed its check: for six elements, differences between mean shifts were 0.32 V off, where 0.25 was allowed and predicting no change gives 0.44. That supports a large change's direction, and not its size. The other quantities are unchecked. Measured with Gd alone, in other stacks: about −0.35 V from a cap of unknown dose, though +0.11 V without the gate's silicon overlayer (Caraveo-Frescas et al., Applied Physics Letters, 2012).", "limits": "There is no silicon channel, gate metal or fixed charge, and the layer was put at the interface by hand. The potentials have no explicit long-range electrostatics. PET-MAD's energies favour large dipoles more than r²SCAN's do, so it probably exaggerates differences between layers. The slab's free faces can set its gap. The melt's height is fixed by an assumed volume for each oxide, which the added thickness mostly repeats.", "note": "This is one small glass. Its step scatters from glass to glass by 0.6 to 1.2 V, depending on the layer, so only the mean of many is a prediction. A state's shares are of its weight inside VASP's PAW spheres, and another division would give other shares.", "zero_of_the_shifts": "The blank only adds HfO₂ to HfO₂, which should shift nothing, yet its vacuum step lies 0.26 ± 0.05 V from that of the stack with no layer, for an unknown cause. So the zero of these shifts is unsure by about that much, and those from the blank were mostly more negative than the measured ones. This layer's mean shift is negative from the blank and positive from the stack with no layer, so the calculation doesn't show which way it moves a threshold.", "threshold_shift_of_all_cells_V": {"mean": -0.164, "standard_error": 0.07, "cells": 128, "mean_from_the_stack_with_no_layer": 0.1}, "r2SCAN": {"vacuum_step_hafnia_less_silica_eV": -0.624, "slab_gap_eV": 3.535, "highest_filled_state_shares": {"O": 0.93, "Si": 0.0, "Hf": 0.06, "Gd": 0.01, "Ta": 0.0}, "lowest_empty_state_shares": {"O": 0.17, "Si": 0.0, "Hf": 0.06, "Gd": 0.05, "Ta": 0.71}, "threshold_shift_V": -0.666, "largest_force_left_eV_per_angstrom": 0.241, "dopants": {"Gd": {"effective_coordination_number": 5.1, "oxygen_bond_angstrom": 2.283, "share_of_its_oxygens_on_Si": 0.22, "share_of_its_oxygens_on_Hf": 0.44}, "Ta": {"effective_coordination_number": 4.16, "oxygen_bond_angstrom": 1.887, "share_of_its_oxygens_on_Si": 0.25, "share_of_its_oxygens_on_Hf": 0.31}}, "Si_O_Si_bridges": 44, "oxygens_on_one_Si": 8, "O_O_bonds": 0}, "structure_from_the_learned_potentials": {"cell_angstrom": [10.5, 10.5, 29.0], "elements": "O O O Si O Si Si Si Si O O O Si O O Si O O Si O Si O O Si O Si O Si O Si O O O O O Si O O Si O Si O O O O O O Si O O O O O O O Si O Si Si Si Si O Si O O O O O Si O O O O Hf O Hf Hf O O O O O O O O O Hf Hf O O O Hf O Hf O O O O Hf O Hf O O O Hf O Hf Hf O O O O Hf Hf Hf O Hf Hf O Hf O O O Hf Hf Hf O O O Hf O Hf O O O O O O O O Hf O O O Gd O Ta O O Gd Ta Gd O O O O O O O O O Gd O O Ta Ta O O", "tags": "101001111001011111000011000010001111110101010010000100011110101101010100221221221222211121211122222122112111212212211112111122121221112121111222111111111111111111111111", "positions_angstrom": [[3.232, 5.616, 9.384], [8.64, 5.703, 7.323], [2.168, 10.291, 9.583], [5.654, 4.928, 6.513], [6.681, 10.021, 8.623], [6.149, 1.012, 8.874], [1.764, 4.81, 12.265], [9.816, 6.703, 13.006], [1.798, 4.897, 9.1], [6.353, 4.644, 7.96], [8.553, 8.902, 7.205], [0.786, 6.056, 12.695], [1.719, 0.686, 8.304], [7.404, 3.936, 12.038], [6.503, 5.825, 10.581], [8.109, 0.491, 10.834], [4.805, 1.07, 9.735], [0.714, 0.609, 11.777], [2.967, 1.622, 5.735], [2.766, 3.223, 5.424], [8.082, 9.222, 8.702], [2.188, 3.916, 7.793], [7.68, 7.822, 9.432], [1.722, 1.06, 10.657], [8.873, 7.211, 5.176], [7.969, 4.474, 8.17], [9.904, 9.843, 5.164], [2.728, 4.519, 6.378], [3.344, 5.226, 12.361], [0.227, 0.651, 5.705], [0.451, 7.987, 6.546], [4.494, 1.259, 5.242], [2.851, 1.674, 16.112], [9.008, 10.133, 9.718], [8.499, 4.505, 9.686], [3.567, 7.131, 8.991], [1.211, 1.908, 9.359], [5.516, 8.065, 11.134], [8.563, 2.838, 5.782], [3.016, 1.79, 11.395], [8.208, 5.837, 5.752], [7.318, 1.59, 9.853], [2.876, 1.287, 7.329], [5.689, 1.873, 12.133], [8.455, 3.114, 7.396], [5.592, 3.574, 5.648], [1.705, 3.709, 13.542], [9.53, 8.482, 5.992], [0.432, 0.506, 7.321], [6.58, 5.996, 5.705], [1.726, 0.815, 5.043], [3.089, 8.028, 10.267], [4.114, 5.325, 6.639], [0.811, 6.047, 8.332], [7.326, 1.817, 5.367], [6.257, 7.257, 9.919], [4.278, 10.114, 11.815], [4.498, 1.156, 11.308], [3.977, 8.564, 11.458], [1.43, 6.865, 7.08], [7.184, 2.446, 12.593], [1.761, 5.754, 5.929], [7.866, 5.106, 11.061], [1.382, 4.459, 10.665], [8.563, 4.352, 5.096], [9.262, 6.338, 14.486], [5.712, 1.647, 7.48], [5.158, 7.281, 8.736], [5.797, 2.002, 5.91], [7.335, 9.908, 11.725], [2.737, 7.598, 7.71], [9.898, 2.016, 5.401], [8.244, 3.005, 22.144], [9.717, 10.004, 23.528], [4.092, 6.483, 18.201], [9.719, 3.004, 23.528], [1.88, 8.254, 22.425], [1.597, 4.734, 20.166], [0.513, 4.752, 23.896], [2.993, 6.504, 22.141], [4.306, 4.899, 20.101], [5.714, 6.506, 21.947], [8.572, 1.255, 23.957], [3.321, 4.754, 23.955], [8.242, 6.507, 22.145], [1.657, 8.261, 20.31], [5.405, 3.166, 19.79], [2.844, 8.227, 18.535], [0.512, 8.254, 23.899], [7.041, 6.55, 18.42], [5.713, 10.004, 21.947], [5.609, 9.972, 19.843], [6.042, 3.712, 17.944], [0.361, 6.498, 19.882], [0.467, 3.003, 21.94], [5.761, 1.253, 23.904], [2.995, 3.004, 22.14], [8.573, 8.256, 23.957], [4.467, 3.003, 23.531], [6.84, 4.67, 20.256], [7.13, 1.255, 22.432], [3.32, 1.255, 23.954], [5.897, 6.6, 13.556], [4.88, 4.249, 14.924], [7.132, 4.755, 22.431], [8.513, 1.549, 12.063], [5.504, 6.538, 19.772], [0.178, 10.023, 19.841], [0.464, 10.003, 21.942], [4.251, 0.216, 18.505], [0.465, 6.504, 21.942], [8.574, 4.756, 23.956], [8.151, 8.34, 18.604], [7.128, 8.255, 22.434], [1.882, 4.752, 22.425], [1.576, 9.887, 18.284], [2.867, 4.899, 18.546], [2.466, 1.264, 18.321], [9.644, 1.142, 20.426], [4.464, 10.003, 23.532], [1.574, 6.624, 18.287], [3.57, 2.924, 18.756], [1.959, 4.247, 16.67], [7.906, 4.633, 18.345], [1.881, 1.254, 22.425], [9.718, 6.504, 23.528], [8.665, 2.778, 18.638], [5.762, 4.753, 23.901], [0.123, 1.979, 15.242], [4.465, 6.502, 23.531], [5.716, 3.003, 21.946], [6.484, 3.296, 15.874], [9.593, 5.014, 19.464], [9.63, 8.123, 19.956], [3.32, 8.254, 23.953], [4.345, 8.317, 19.899], [0.512, 1.255, 23.896], [6.314, 1.334, 20.208], [9.409, 9.934, 15.481], [1.739, 1.203, 20.242], [10.334, 2.824, 19.805], [2.992, 10.004, 22.141], [8.241, 10.005, 22.144], [5.76, 8.254, 23.906], [5.397, 10.347, 16.567], [8.836, 6.166, 11.813], [4.357, 5.726, 13.912], [3.641, 7.955, 12.904], [6.85, 1.441, 16.538], [6.268, 8.792, 13.197], [1.711, 2.956, 15.378], [9.142, 1.286, 17.009], [7.201, 2.478, 14.17], [0.625, 2.148, 18.048], [1.674, 9.571, 14.42], [4.743, 9.764, 14.515], [3.51, 8.879, 16.65], [9.189, 7.509, 17.056], [3.252, 6.725, 15.06], [6.56, 9.483, 18.112], [7.132, 8.511, 15.21], [10.414, 0.116, 13.647], [6.889, 8.306, 20.338], [9.236, 10.074, 18.343], [3.199, 8.678, 14.791], [8.914, 8.099, 15.33], [8.047, 4.296, 16.37], [9.723, 8.354, 13.267]]}, "structure_after_r2SCAN": {"cell_angstrom": [10.5, 10.5, 29.0], "elements": "O O O Si O Si Si Si Si O O O Si O O Si O O Si O Si O O Si O Si O Si O Si O O O O O Si O O Si O Si O O O O O O Si O O O O O O O Si O Si Si Si Si O Si O O O O O Si O O O O Hf O Hf Hf O O O O O O O O O Hf Hf O O O Hf O Hf O O O O Hf O Hf O O O Hf O Hf Hf O O O O Hf Hf Hf O Hf Hf O Hf O O O Hf Hf Hf O O O Hf O Hf O O O O O O O O Hf O O O Gd O Ta O O Gd Ta Gd O O O O O O O O O Gd O O Ta Ta O O", "tags": "101001111001011111000011000010001111110101010010000100011110101101010100221221221222211121211122222122112111212212211112111122121221112121111222111111111111111111111111", "positions_angstrom": [[3.21, 5.606, 9.379], [8.64, 5.703, 7.323], [2.138, 10.277, 9.583], [5.654, 4.928, 6.513], [6.681, 10.021, 8.623], [6.116, 0.999, 8.887], [1.64, 4.77, 12.1], [9.802, 6.551, 13.026], [1.777, 4.89, 9.064], [6.353, 4.644, 7.96], [8.553, 8.902, 7.205], [0.782, 6.106, 12.495], [1.719, 0.686, 8.304], [7.083, 3.799, 11.878], [6.493, 5.852, 10.57], [8.103, 0.479, 10.86], [4.795, 1.015, 9.789], [0.604, 0.617, 11.72], [2.967, 1.622, 5.735], [2.766, 3.223, 5.424], [8.082, 9.222, 8.702], [2.188, 3.916, 7.793], [7.72, 7.804, 9.402], [1.676, 1.049, 10.658], [8.873, 7.211, 5.176], [7.969, 4.474, 8.17], [9.904, 9.843, 5.164], [2.728, 4.519, 6.378], [3.235, 5.106, 12.148], [0.227, 0.651, 5.705], [0.451, 7.987, 6.546], [4.494, 1.259, 5.242], [2.552, 1.641, 15.89], [8.991, 10.134, 9.723], [8.462, 4.475, 9.694], [3.588, 7.107, 8.966], [1.215, 1.911, 9.345], [5.607, 8.169, 11.05], [8.563, 2.838, 5.782], [2.975, 1.754, 11.414], [8.208, 5.837, 5.752], [7.274, 1.559, 9.888], [2.876, 1.287, 7.329], [5.638, 1.697, 12.281], [8.455, 3.114, 7.396], [5.592, 3.574, 5.648], [1.44, 3.662, 13.313], [9.53, 8.482, 5.992], [0.432, 0.506, 7.321], [6.58, 5.996, 5.705], [1.726, 0.815, 5.043], [3.149, 8.026, 10.228], [4.114, 5.325, 6.639], [0.811, 6.047, 8.332], [7.326, 1.817, 5.367], [6.288, 7.264, 9.876], [4.163, 10.061, 11.862], [4.447, 1.087, 11.363], [4.046, 8.526, 11.423], [1.43, 6.865, 7.08], [7.128, 2.381, 12.621], [1.761, 5.754, 5.929], [7.757, 4.988, 11.074], [1.258, 4.394, 10.536], [8.563, 4.352, 5.096], [9.674, 6.165, 14.612], [5.712, 1.647, 7.48], [5.181, 7.241, 8.698], [5.797, 2.002, 5.91], [7.477, 9.874, 11.854], [2.737, 7.598, 7.71], [9.898, 2.016, 5.401], [7.498, 3.094, 21.824], [8.972, 10.093, 23.208], [3.402, 6.576, 17.958], [8.973, 3.093, 23.208], [1.134, 8.343, 22.105], [0.871, 4.824, 19.837], [-0.233, 4.841, 23.576], [2.247, 6.593, 21.821], [3.621, 4.959, 19.795], [4.968, 6.595, 21.627], [7.826, 1.344, 23.637], [2.575, 4.843, 23.635], [7.496, 6.596, 21.824], [0.901, 8.331, 20.0], [4.75, 3.245, 19.487], [2.162, 8.322, 18.313], [-0.233, 8.344, 23.579], [6.312, 6.651, 18.139], [4.967, 10.093, 21.627], [4.906, 10.034, 19.561], [5.492, 3.723, 17.654], [-0.421, 6.638, 19.509], [-0.279, 3.092, 21.62], [5.016, 1.343, 23.584], [2.25, 3.093, 21.82], [7.827, 8.345, 23.637], [3.721, 3.092, 23.211], [6.13, 4.768, 19.956], [6.385, 1.344, 22.112], [2.574, 1.344, 23.634], [5.917, 6.35, 13.398], [4.55, 4.05, 14.585], [6.386, 4.844, 22.11], [8.488, 1.577, 12.056], [4.782, 6.616, 19.488], [-0.593, 10.072, 19.55], [-0.282, 10.092, 21.621], [3.456, 0.223, 18.372], [-0.281, 6.594, 21.622], [7.828, 4.846, 23.636], [7.387, 8.412, 18.336], [6.383, 8.345, 22.114], [1.136, 4.842, 22.105], [0.857, 9.985, 18.044], [2.193, 4.973, 18.293], [1.766, 1.345, 18.17], [8.938, 1.242, 20.014], [3.718, 10.093, 23.211], [0.932, 6.699, 18.009], [2.945, 2.967, 18.504], [1.47, 4.211, 16.401], [7.271, 4.794, 18.12], [1.135, 1.344, 22.104], [8.972, 6.594, 23.208], [8.095, 2.932, 18.19], [5.016, 4.843, 23.581], [-0.165, 1.83, 14.959], [3.719, 6.592, 23.211], [4.971, 3.092, 21.626], [6.126, 3.387, 15.661], [8.869, 5.051, 19.364], [8.845, 8.255, 19.771], [2.574, 8.343, 23.633], [3.643, 8.378, 19.674], [-0.233, 1.344, 23.576], [5.616, 1.409, 19.892], [9.499, 9.566, 15.505], [1.016, 1.335, 19.989], [9.664, 2.95, 19.496], [2.246, 10.094, 21.821], [7.495, 10.094, 21.824], [5.015, 8.343, 23.586], [4.578, 10.776, 16.382], [8.766, 5.827, 12.003], [4.258, 5.653, 13.654], [3.781, 7.747, 12.804], [6.355, 1.497, 16.289], [6.39, 8.563, 13.286], [1.362, 2.89, 15.12], [8.644, 1.313, 16.694], [7.296, 2.558, 14.188], [0.032, 2.285, 17.753], [1.567, 9.266, 13.927], [4.682, 9.491, 14.548], [2.88, 8.912, 16.454], [8.871, 7.257, 17.351], [3.174, 6.561, 14.92], [5.798, 9.585, 17.8], [7.215, 8.039, 15.26], [10.161, -0.198, 13.463], [6.18, 8.398, 20.027], [8.509, 10.081, 18.015], [3.048, 8.482, 14.645], [8.984, 7.758, 15.538], [7.42, 4.718, 16.138], [9.396, 8.127, 13.179]]}, "run_times": ["melt and quench of 2 cells with the learned potential PET-MAD, 64 runs (168 atoms): 2,312 to 5,656 s each on 4 vCPUs (AMD EPYC, Intel Xeon).", "r²SCAN relaxation in VASP, 128 runs (168 atoms): 1,260 to 5,704 s each on 16 vCPUs (AMD EPYC, Intel Xeon).", "HSE06 single point in VASP, 4 runs (168 atoms): 2,047 to 4,325 s each on 16 vCPUs (AMD EPYC)."]}